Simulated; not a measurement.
{"formula": "In2O3", "crystal": "In2O3", "space_group": "Ia-3", "property": "how much a point defect lowers the lattice thermal conductivity", "of": {"defect": "Se on O's site", "site": "48e (0.0954, 0.1402, 0.6321)", "charge": 4, "unpaired_electrons": 0, "guest's_distance_from_that_site_in_r²SCAN_Å": 1.78, "masses_amu": {"Se": 79.0, "O": 16.0}, "1e20_per_cm3_as_percent_of_the_atoms": 0.13}, "series": ["Defects on O's site in In2O3, at a charge of +4, as scatterers of heat", "Se on O's site in In2O3, at each charge, as a scatterer of heat", "Se on O's site in different crystals, at a charge of +4, as a scatterer of heat"], "method": {"programs": "VASP 6.6.1 for the forces, phono3py 4.13 for three-phonon scattering and the Boltzmann equation, FourPhonon 1.3 for four-phonon scattering, and our own scripts for the sum over the three lowest branches, isotope scattering (by Tamura's formula), relaxations, force constants and T-matrix", "steps": ["The defect's spin and starting structure were taken from a separate search of ours in VASP, among several structures. By that search's energies in r²SCAN, set against HSE06's band edges, this is its stable charge for Fermi levels from 0.44 to 1.09 eV above the valence-band top, in a gap of 2.61 eV.", "It was relaxed in r²SCAN in supercells of 80 and 160 sites, and from r²SCAN's structure in HSE06 and in PBEsol in 80, each at that method's own lattice constants, in a uniform background charge. Its distances and stretching constants are given for the large supercell in r²SCAN, and for the small one in the other two.", "In each of those, force constants were calculated for the guest and its first neighbours, and for any far-moved or spin-bearing atoms and their neighbours, by moves of ±0.02 Å, with symmetry used for equivalent atoms. In r²SCAN's small supercell that was done for the nearest 21 atoms, out to about the second neighbours, and every method takes the outer ones' part from there. In r²SCAN's large supercell it was also done for 5 atoms at the ends of the bonds beyond those that the strain weakens most, and every method takes their part from there. HSE06 and PBEsol take the change from the small supercell to the large one from r²SCAN. Further out, to about 9 Å, the change in the force constants comes from the defect's strain and the pure crystal's third-order constants.", "Each phonon's rate of scattering is the T-matrix's, which holds to all orders for one defect in an endless crystal (after Mingo and others, 2010). It's averaged over the defect's orientations, multiplied by the concentration, and added to the phonon's other rates. A rate that is given for a frequency is a weighted mean over the phonons within about 12% of it, each scaled to it as the fourth power (or within about 20% and as the square, for the pure crystal's). So near a sharp resonance it can be far from the rate at that very frequency. Mass and bonds interfere, so their separate parts don't add up to the whole. A resonance here is a frequency at which one scattering channel's phase shift rises through an odd multiple of π/2, where that channel scatters as strongly as it can. It may be sharp or very broad, and is counted only if the shift goes on by at least 0.1π before it falls back. The shifts are found with the crystal's spectrum smoothed over about 0.2% of its highest frequency, so a resonance that needs a sharper feature of that spectrum, such as a flat band's edge, isn't counted. In 200 tests on coarser grids of frequencies and wavevectors, 96% gave the same result within 3%. In the others the lowest resonance moved by up to 60%, or was found on only one grid.", "The pure crystal was relaxed in each method, at 0 K and with no thermal expansion. HSE06's was relaxed in r²SCAN with the hybrid's change in the forces and stress added, as found in a supercell of 80 atoms.", "Its harmonic force constants come from moving each atom by ±0.02 Å, in r²SCAN in a supercell of 160 atoms. HSE06's and PBEsol's are those, plus the method's own difference from r²SCAN in 80 atoms. Each supercell has one k-point, away from Γ, and a cutoff of 420 eV. The dipoles' long-range part has VASP's Born charges in PBEsol, and the electronic permittivity in r²SCAN from our DFT code. It's multiplied by 1.06 in HSE06 and 0.88 in PBEsol, as fitted to their distant force constants.", "Its third- and fourth-order constants were fitted to the forces in small, randomly shaken supercells, in r²SCAN and in PBEsol. HSE06 has no fit of its own. It takes r²SCAN's, with the third order multiplied by 1.03, the ratio of the two methods' cubic forces in one shaken supercell.", "The conductivity is the lattice's alone, with three-phonon, four-phonon and natural isotope scattering, and is a mean over directions unless one is named. Relaxation times were summed over a mesh of 343 wavevectors, except in the three lowest branches, which our own script summed over 6,000 distinct ones that crowd towards Γ. There the three- and four-phonon rates are interpolated, with the three-phonon ones near Γ calculated on meshes two and four times as fine. For longer waves than were calculated, both are taken to fall as the square of the frequency. What the full solution of the Boltzmann equation adds to the relaxation times' result was taken from a mesh of 125 wavevectors, and the tunnelling between branches was added."], "known_error": "This method missed our pass mark against measurements at 300 K. For 11 impurities that give few free carriers, r²SCAN's added thermal resistivity is typically off by a factor of 1.6, either way, where the mark was 1.5. The worst three are off by 2.5 to 3, and the conductivity itself typically by 22%. Of 21 pairs of their samples that differ clearly, 15 are in the right order. A twelfth impurity gave no result. No oxide is in that check. It's much worse for dopants that give free carriers. For five in Si, 3C-SiC and GaN, the measured added resistivity is typically four times r²SCAN's, and can be far more, probably because the carriers' own scattering is left out. So these values aren't those of a crystal with that many free carriers. The change in the force constants is cut off beyond the nearest atoms, in every method alike. Against r²SCAN's own forces for a frozen sound wave, on ten dopants, that put the bonds' part of the scattering off by about 10% in the middle of the acoustic band, and by a typical factor of 1.5 (2.7 at worst) at the lowest frequencies tested, either way. Against published calculations of 12 defects, r²SCAN's added resistivity is within 40% for nine. For three shallow dopants it's about two to four times smaller than theirs, which we haven't explained."}, "results": {"r²SCAN": {"mean_conductivity_at_300_K_without_free_carriers_W_per_m_K": {"pure": 12.9, "1e17 per cm³": 12.9, "1e18 per cm³": 12.6, "1e19 per cm³": 11.0, "1e20 per cm³": 6.6, "1e21 per cm³": 2.96}, "defects_per_cm3_that_lower_it_by": {"a tenth": 6.1e+18, "half": 1.1e+20}, "with_1e20_defects_per_cm3": {"fall_at_300_K_percent": 49, "added_thermal_resistivity_at_300_K_m_K_per_kW": 74, "conductivity_at_300_K_with_part_of_the_scattering_W_per_m_K": {"the change of mass alone": 12.5, "the change of the bonds alone": 6.74}, "other_conductivities_W_per_m_K": {"at 200 K": {"pure": 22.4, "with_defects": 8.83}, "at 400 K": {"pure": 9.29, "with_defects": 5.49}, "at 600 K": {"pure": 6.12, "with_defects": 4.22}, "with boundaries that limit free paths to 20 nm, at 300 K": {"pure": 3.85, "with_defects": 2.68}, "with boundaries that limit free paths to 100 nm, at 300 K": {"pure": 6.41, "with_defects": 3.53}, "with boundaries that limit free paths to 1000 nm, at 300 K": {"pure": 10.1, "with_defects": 4.86}}, "below_which_half_of_the_heat_is_carried_by_relaxation_times_at_300_K": {"frequency_THz": {"pure": 1.6}, "free_path_nm": {"pure": 140}}, "mean_scattering_rates_of_phonons_at_300_K_per_ns": {"0.5 THz": {"by_the_defects": 0.56, "by_their_mass_alone": 0.0047, "by_their_bonds_alone": 0.55, "in_the_pure_crystal": 4.0}, "1 THz": {"by_the_defects": 13, "by_their_mass_alone": 0.077, "by_their_bonds_alone": 12}, "1.5 THz": {"by_their_mass_alone": 0.43, "by_their_bonds_alone": 140, "in_the_pure_crystal": 30}, "2 THz": {"by_the_defects": 220, "by_their_mass_alone": 1.6, "by_their_bonds_alone": 210, "in_the_pure_crystal": 52}, "3 THz": {"by_their_mass_alone": 6.3, "in_the_pure_crystal": 110}, "4 THz": {"by_their_mass_alone": 10, "in_the_pure_crystal": 190}}}, "lowest_resonance": {"frequency_THz": 1.6}, "the_guest's_neighbours": [{"to": "2 O", "distance_Å": 1.78, "stretching_constant_eV_per_Å2": 18.8}, {"to": "1 In", "distance_Å": 2.66, "stretching_constant_eV_per_Å2": 5.7}, {"to": "1 In", "distance_Å": 3.04, "stretching_constant_eV_per_Å2": 1.8}, {"to": "1 In", "distance_Å": 3.45, "stretching_constant_eV_per_Å2": 1.0}, {"to": "1 In", "distance_Å": 3.77, "stretching_constant_eV_per_Å2": 0.7}], "O's_neighbours_in_the_pure_crystal": [{"to": "1 In", "distance_Å": 2.14, "stretching_constant_eV_per_Å2": 6.1}, {"to": "1 In", "distance_Å": 2.19, "stretching_constant_eV_per_Å2": 4.3}, {"to": "1 In", "distance_Å": 2.21, "stretching_constant_eV_per_Å2": 3.6}, {"to": "1 In", "distance_Å": 2.23, "stretching_constant_eV_per_Å2": 3.3}], "principal_stiffnesses_against_moving_that_atom_alone_eV_per_Å2": {"Se": [8.6, 23.4, 28.8], "O in the pure crystal": [8.9, 9.8, 16.5]}}, "HSE06": {"mean_conductivity_at_300_K_without_free_carriers_W_per_m_K": {"pure": 12.3, "1e17 per cm³": 12.3, "1e18 per cm³": 12.0, "1e19 per cm³": 10.5, "1e20 per cm³": 6.3, "1e21 per cm³": 2.86}, "defects_per_cm3_that_lower_it_by": {"a tenth": 6e+18, "half": 1.1e+20}, "with_1e20_defects_per_cm3": {"fall_at_300_K_percent": 49, "added_thermal_resistivity_at_300_K_m_K_per_kW": 77, "conductivity_at_300_K_with_part_of_the_scattering_W_per_m_K": {"the change of mass alone": 12.0, "the change of the bonds alone": 6.42}, "other_conductivities_W_per_m_K": {"at 200 K": {"pure": 21.1, "with_defects": 8.35}, "at 400 K": {"pure": 8.93, "with_defects": 5.27}, "at 600 K": {"pure": 5.99, "with_defects": 4.12}, "with boundaries that limit free paths to 20 nm, at 300 K": {"pure": 3.85, "with_defects": 2.71}, "with boundaries that limit free paths to 100 nm, at 300 K": {"pure": 6.29, "with_defects": 3.5}, "with boundaries that limit free paths to 1000 nm, at 300 K": {"pure": 9.77, "with_defects": 4.69}}, "below_which_half_of_the_heat_is_carried_by_relaxation_times_at_300_K": {"frequency_THz": {"pure": 1.6}, "free_path_nm": {"pure": 130}}, "mean_scattering_rates_of_phonons_at_300_K_per_ns": {"0.5 THz": {"by_the_defects": 0.58, "by_their_mass_alone": 0.0044, "by_their_bonds_alone": 0.57, "in_the_pure_crystal": 4.2}, "2 THz": {"by_the_defects": 230, "by_their_mass_alone": 1.4, "by_their_bonds_alone": 220, "in_the_pure_crystal": 55}, "3 THz": {"by_the_defects": 190, "by_their_mass_alone": 6.1, "by_their_bonds_alone": 190, "in_the_pure_crystal": 120}, "4 THz": {"by_the_defects": 180, "by_their_mass_alone": 9.4, "by_their_bonds_alone": 180, "in_the_pure_crystal": 210}}}, "lowest_resonance": {"frequency_THz": 1.6}, "the_guest's_neighbours": [{"to": "2 O", "distance_Å": 1.76, "stretching_constant_eV_per_Å2": 21.3}, {"to": "1 In", "distance_Å": 2.63, "stretching_constant_eV_per_Å2": 6.4}, {"to": "1 In", "distance_Å": 3.03, "stretching_constant_eV_per_Å2": 2.0}, {"to": "1 In", "distance_Å": 3.53, "stretching_constant_eV_per_Å2": 0.9}, {"to": "1 In", "distance_Å": 3.84, "stretching_constant_eV_per_Å2": 0.7}], "O's_neighbours_in_the_pure_crystal": [{"to": "1 In", "distance_Å": 2.13, "stretching_constant_eV_per_Å2": 5.9}, {"to": "1 In", "distance_Å": 2.18, "stretching_constant_eV_per_Å2": 4.2}, {"to": "1 In", "distance_Å": 2.21, "stretching_constant_eV_per_Å2": 3.4}, {"to": "1 In", "distance_Å": 2.22, "stretching_constant_eV_per_Å2": 3.3}], "principal_stiffnesses_against_moving_that_atom_alone_eV_per_Å2": {"Se": [9.2, 25.9, 31.9], "O in the pure crystal": [9.1, 10.1, 16.7]}}, "PBEsol": {"mean_conductivity_at_300_K_without_free_carriers_W_per_m_K": {"pure": 12.2, "1e17 per cm³": 12.2, "1e18 per cm³": 11.9, "1e19 per cm³": 10.3, "1e20 per cm³": 6.15, "1e21 per cm³": 2.77}, "defects_per_cm3_that_lower_it_by": {"a tenth": 5.8e+18, "half": 1e+20}, "with_1e20_defects_per_cm3": {"fall_at_300_K_percent": 50, "added_thermal_resistivity_at_300_K_m_K_per_kW": 81, "conductivity_at_300_K_with_part_of_the_scattering_W_per_m_K": {"the change of mass alone": 11.9, "the change of the bonds alone": 6.28}, "other_conductivities_W_per_m_K": {"at 200 K": {"pure": 21.1, "with_defects": 8.18}, "at 400 K": {"pure": 8.81, "with_defects": 5.12}, "at 600 K": {"pure": 5.85, "with_defects": 3.97}, "with boundaries that limit free paths to 20 nm, at 300 K": {"pure": 3.67, "with_defects": 2.54}, "with boundaries that limit free paths to 100 nm, at 300 K": {"pure": 6.1, "with_defects": 3.32}, "with boundaries that limit free paths to 1000 nm, at 300 K": {"pure": 9.62, "with_defects": 4.52}}, "below_which_half_of_the_heat_is_carried_by_relaxation_times_at_300_K": {"frequency_THz": {"pure": 1.5}, "free_path_nm": {"pure": 130}}, "mean_scattering_rates_of_phonons_at_300_K_per_ns": {"0.5 THz": {"by_the_defects": 0.68, "by_their_mass_alone": 0.0052, "by_their_bonds_alone": 0.66, "in_the_pure_crystal": 4.2}, "1 THz": {"by_the_defects": 18, "by_their_mass_alone": 0.085, "by_their_bonds_alone": 17}, "1.5 THz": {"by_the_defects": 210, "by_their_mass_alone": 0.47, "by_their_bonds_alone": 190, "in_the_pure_crystal": 31}, "2 THz": {"by_the_defects": 230, "by_their_mass_alone": 1.8, "by_their_bonds_alone": 220, "in_the_pure_crystal": 56}, "3 THz": {"by_their_mass_alone": 6.5, "by_their_bonds_alone": 190, "in_the_pure_crystal": 120}, "4 THz": {"by_their_mass_alone": 11, "in_the_pure_crystal": 190}}}, "lowest_resonance": {"frequency_THz": 1.5}, "the_guest's_neighbours": [{"to": "2 O", "distance_Å": 1.79, "stretching_constant_eV_per_Å2": 17.4}, {"to": "1 In", "distance_Å": 2.64, "stretching_constant_eV_per_Å2": 6.0}, {"to": "1 In", "distance_Å": 3.03, "stretching_constant_eV_per_Å2": 1.8}, {"to": "1 In", "distance_Å": 3.51, "stretching_constant_eV_per_Å2": 0.8}, {"to": "1 In", "distance_Å": 3.81, "stretching_constant_eV_per_Å2": 0.6}], "O's_neighbours_in_the_pure_crystal": [{"to": "1 In", "distance_Å": 2.14, "stretching_constant_eV_per_Å2": 5.8}, {"to": "1 In", "distance_Å": 2.19, "stretching_constant_eV_per_Å2": 4.2}, {"to": "1 In", "distance_Å": 2.21, "stretching_constant_eV_per_Å2": 3.5}, {"to": "1 In", "distance_Å": 2.23, "stretching_constant_eV_per_Å2": 3.3}], "principal_stiffnesses_against_moving_that_atom_alone_eV_per_Å2": {"Se": [8.1, 21.7, 26.6], "O in the pure crystal": [8.4, 9.3, 15.6]}}}, "structure": {"host": {"cell_in_Å": {"r²SCAN": {"a": 10.176}, "HSE06": {"a": 10.151}, "PBEsol": {"a": 10.17}}, "sites_in_r²SCAN": [["In", "8a", 0.0, 0.0, 0.0], ["In", "24d", 0.2838, 0.0, 0.25], ["O", "48e", 0.0954, 0.1402, 0.6321]], "starting_structure": "a measured one from the Crystallography Open Database"}, "the_guest's_place_in_r²SCAN_as_fractions_of_the_cell": [0.953, 0.062, 0.566], "nearby_atoms_in_r²SCAN_in_Å_from_the_guest_with_x_along_a_and_y_in_the_plane_of_a_and_b": [["Se", 0.0, 0.0, 0.0], ["O", -0.9, -1.38, 0.67], ["O", -0.92, 0.65, -1.38], ["In", 1.47, -1.54, -1.6], ["O", 1.99, -2.11, 0.39], ["O", 1.97, 0.45, -2.17], ["O", -0.5, -2.13, -2.11], ["In", 0.36, 1.96, 2.3], ["O", -0.44, 3.01, 0.67], ["O", -0.91, 0.31, 3.02], ["In", -2.13, 2.33, -0.63], ["In", -2.52, -0.59, 1.93], ["O", -3.2, 0.74, 0.31], ["In", 2.77, -0.77, 1.92], ["In", 0.52, 1.96, -2.88], ["In", -2.08, -2.83, -0.7]]}, "notes": {"on all the methods": ["These values are for this defect alone, spread at random, with no clusters or precipitates. The higher concentrations may be far more than the crystal can dissolve.", "A charged defect comes with free carriers or with other defects that balance its charge, and their own scattering is left out, as is any heat that carriers conduct. For a shallow dopant, the free carriers can scatter more than the dopant does.", "The charge's pull on the ions is included only within the supercell. In 16 tests in r²SCAN, carrying it on to 11 Å by Coulomb's law typically raised the added resistivity by about 10% (from −4 to +21%), so it's probably a little low here, unless other charges screen that pull. The rates at the lowest frequencies typically rose by half, and at most nearly threefold, while some others fell. In 56 more tests it moved the lowest resonance by over 10% in about a tenth, and at most by a factor of two.", "In r²SCAN the guest has moved 1.8 Å off the site of the O that it replaces, so it isn't a plain substitution, and is more like an interstitial beside a vacancy.", "Spin–orbit coupling is left out.", "In r²SCAN, the added resistivity at 1e20 per cm³ changes by 4.1% without the finest mesh of wavevectors, by relaxation times, and by 0.84% if the second neighbours' own force constants come from the strain alone.", "The pure crystal's own force constants and scattering rates were calculated once beforehand, in 3,267 core-hours, which the runs below leave out.", "VASP prints its BRMIX warning once in a charged cell's first, rough run, since that starts from neutral atoms' density. That one is harmless."]}, "run_times": ["r²SCAN relaxation in VASP, 2 runs (80 atoms): 386 to 1,569 s each on 16 vCPUs (AMD EPYC).", "r²SCAN force constants in VASP, 7 runs (80 atoms): 1,675 to 2,361 s each on 16 vCPUs (AMD EPYC, Intel Xeon).", "the change in the force constants, and the supercell's stability, 10 runs: 2 to 3 s each on 4 vCPUs (AMD EPYC, Intel Xeon).", "r²SCAN relaxation in VASP, 2 runs (160 atoms): 1,600 to 2,068 s each on 32 vCPUs (AMD EPYC).", "r²SCAN force constants in VASP, 20 runs (160 atoms): 1,835 to 6,096 s each on 32 vCPUs (AMD EPYC, Intel Xeon).", "the change in the force constants, matched between the supercells, 3 runs: 3 s each on 4 vCPUs (AMD EPYC).", "the T-matrix, and the Boltzmann equation in phono3py, 3 runs: 294 to 317 s each on 16 vCPUs (AMD EPYC, Intel Xeon).", "the scattering's phase shifts, for any resonances, 3 runs: 89 to 140 s each on 16 vCPUs (AMD EPYC, Intel Xeon).", "HSE06 relaxation in VASP, 2 runs (80 atoms): 641 to 1,568 s each on 32 vCPUs (AMD EPYC).", "HSE06 force constants in VASP, 19 runs (80 atoms): 1,449 to 2,865 s each on 32 vCPUs (AMD EPYC, Intel Xeon).", "PBEsol relaxation in VASP (80 atoms): 393 s on 16 vCPUs (AMD EPYC).", "PBEsol force constants in VASP, 2 runs (80 atoms): 1,409 to 2,570 s each on 16 vCPUs (AMD EPYC)."]}